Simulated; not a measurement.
{"formula": "Ga2V3O8", "space_group": "C2/c", "property": "dielectric response", "method": {"name": "r²SCAN+U (U = 1 eV on V) finite displacements for the vibrations and the Born charges, by forces and Berry phases, and HSE06 perturbation theory for the electronic permittivity, at 0 K, in its magnetic order", "program": "dft", "known_error": "In our tests of this method on magnetic insulators in which HSE06 gave a value, most of them with a U, the electronic permittivity was typically 5% from the measured one (12 crystals, whose mean errors reached 10%), and the static one typically 7% (15, many measured at room temperature, whose mean errors reached 21%)."}, "notes": ["Perturbation theory here doesn't take r²SCAN with spin, so the electronic permittivity is HSE06's, on the same structure.", "The indices and the reflectance, at normal incidence, hold well below the gap and above the vibrations, and the polarisability is by Clausius and Mossotti's relation. A single permittivity is a mean over directions, and the single index and the reflectance follow from the mean electronic permittivity. The principal indices are listed lowest first, and the birefringence is their spread.", "Tensors have x along a and y in the plane of a and b, and a Born tensor is that of the atom at its site's listed position, with a row for each direction of the field. An element's sites are numbered in the structure's order.", "The listed frequencies are harmonic, at Γ and transverse, with each degenerate set given once. Stability away from Γ wasn't calculated.", "The remaining notes are on the crystal's structure and ground state.", "In our tests on oxides, the gap in r²SCAN with a U missed measured ones by 0.5 eV on average, and was about as often too wide as too narrow.", "r²SCAN+U can choose the wrong magnetic order, or give one to a crystal that really has none.", "With a U, an order of the d orbitals can distort a crystal far more than it really does."], "caution": "Some of these results are doubtful; see the notes after them.", "values": {"static_permittivity": 14.6, "electronic_permittivity": 4.6, "ionic_permittivity": 10.0, "refractive_index": 2.14, "principal_refractive_indices": [2.045, 2.171, 2.212], "birefringence": 0.167, "reflectance_below_the_gap": 0.132, "electronic_polarisability_Å3_per_formula_unit": 18.2, "static_permittivity_tensor": [[15.1, 0, -0.4], [0, 13.5, 0], [-0.4, 0, 15.2]], "electronic_permittivity_tensor": [[4.83, 0, -0.09], [0, 4.18, 0], [-0.09, 0, 4.77]], "born_charges_e": [{"site": "Ga", "mean": 3.32, "tensor": [[2.96, -0.25, -0.03], [-0.14, 3.61, 0.63], [0.24, -0.09, 3.4]]}, {"site": "V1", "mean": 2.99, "tensor": [[3.92, 0.64, 0.32], [0.13, 2.84, -0.08], [-0.31, 1.06, 2.19]]}, {"site": "V2", "mean": 5.42, "tensor": [[6.0, 0, -0.49], [0, 4.09, 0], [-1.07, 0, 6.19]]}, {"site": "V3", "mean": 3.35, "tensor": [[3.76, 0, 0.5], [0, 2.32, 0], [0.52, 0, 3.96]]}, {"site": "O1", "mean": -2.43, "tensor": [[-2.52, -0.47, -0.51], [-0.68, -1.52, 0], [0.17, 0.56, -3.24]]}, {"site": "O2", "mean": -2.23, "tensor": [[-2.4, -0.64, 0.16], [-0.61, -1.72, 0.17], [0, -0.39, -2.56]]}, {"site": "O3", "mean": -2.45, "tensor": [[-2.98, -0.32, 0.12], [-0.59, -2.95, 0.52], [-0.05, 0.43, -1.41]]}, {"site": "O4", "mean": -2.1, "tensor": [[-1.91, 0.1, 0.1], [0.09, -2.05, 0.19], [0.07, 0.41, -2.36]]}], "infrared_active_frequencies_cm-1": [138, 146, 159, 171, 178, 187, 189, 213, 223, 239, 279, 282, 307, 323, 335, 337, 350, 372, 392, 405, 408, 421, 431, 445, 450, 460, 471, 480, 507, 521, 550, 602, 630, 637, 660, 669, 715, 718, 739], "permittivity_that_each_adds": [0.17, 0.16, 0.51, 0.43, 0.83, 0.02, 0.75, 0.01, 0.02, 0.06, 0.21, 0.01, 1.01, 0.33, 0.04, 0.09, 0.33, 0.03, 1.14, 0.23, 0.0, 0.0, 0.44, 0.03, 0.01, 0.43, 0.91, 0.01, 0.33, 0.19, 0.43, 0.24, 0.13, 0.12, 0.23, 0.0, 0.03, 0.09, 0.02], "other_optical_frequencies_cm-1": [109, 132, 149, 171, 175, 180, 207, 230, 232, 260, 265, 270, 297, 324, 349, 368, 394, 401, 427, 428, 447, 457, 462, 472, 488, 538, 545, 569, 598, 601, 642, 649, 681, 686, 732, 753], "highest_polar_longitudinal_frequency_cm-1": 805}, "structure": {"cell": {"a": 5.902, "b": 11.497, "c": 8.255, "beta": 90.3}, "sites": [["Ga", "8f", 0.2472, 0.129, 0.3867], ["V", "4c", 0.25, 0.25, 0], ["V", "4e", 0, 0.3897, 0.25], ["V", "4e", 0, 0.8833, 0.25], ["O", "8f", 0.002, 0.3659, 0.4753], ["O", "8f", 0.0062, 0.1333, 0.9864], ["O", "8f", 0.24, 0.4974, 0.2397], ["O", "8f", 0.2488, 0.2582, 0.2464]], "relaxed_in": "r²SCAN+U (U = 1 eV on V)", "starting_structure": "a calculated one from the Alexandria database"}, "ground_state": {"method": "r²SCAN+U", "program": "dft", "energy_above_hull_meV_per_atom": 27, "magnetic_order": "ferrimagnetic", "kind_of_order_is_decided_in_this_method": false}, "notes_on_the_results": {"notes": ["Of the 10.0 that the ions add to the mean permittivity, 1.14 comes from the vibration at 392 cm⁻¹ (kinetic energy 54% O, 27% V and 19% Ga), 1.01 from that at 307 cm⁻¹ (58% O, 22% Ga and 20% V) and 0.91 from that at 471 cm⁻¹ (77% O and 21% V). The lowest vibration that adds 0.1 or more is at 138 cm⁻¹ (59% Ga, 23% V and 18% O), and adds 0.17. The polar vibrations' mean frequency, weighted by what each adds and taken over inverse squares, is 263 cm⁻¹.", "The lowest optical vibration's kinetic energy is 52% Ga, 32% V and 15% O, and the highest one's 100% O.", "Where the gap without exact exchange is narrow or closed, as it is here, HSE06's electronic permittivity can be far off.", "The structure's symmetry forbids piezoelectricity.", "For comparison, the crystal was relaxed again and calculated wholly in PBEsol, with a U of 2.4 eV on V. Its volume there is 0.3% smaller. Its gap on the k-mesh is then 0.53 eV. That gives a mean electronic permittivity of 6.03 and a static one of 15.8, with the lowest vibration at 102 cm⁻¹. That relaxation, and any run in PBEsol with phonons or Berry phases, count in this record's times, but not in its values.", "The remaining notes are on the crystal's structure and ground state.", "The crystal's relaxation began in space group Cmce with 26 atoms in the primitive cell, and didn't keep that symmetry.", "The magnetic order is undecided, since the lowest states are too close to rank with confidence.", "The gap depends on the order: in r²SCAN+U and on the same k-points, another state, with opposed spins and no net moment, has a gap that is 0.11 eV wider.", "Against the structure on which the magnetic orders were first compared, the lowest one's relaxation shifts atoms by up to 0.07 Å."]}, "run_times": {"this_property": ["r²SCAN+U finite-difference Γ-point phonons with their ground state (26 atoms, 160 k-points, spin-polarised): 38 min on 16 vCPUs (AMD EPYC).", "r²SCAN+U single point with Berry-phase polarisation, 40 runs (26 atoms, 245 k-points, spin-polarised): 43 s to 3.7 min each on 16 vCPUs, summing to 77 min.", "HSE06 single point (26 atoms, 36 k-points, spin-polarised): 6.9 min on 16 vCPUs (AMD EPYC).", "HSE06 DFPT permittivity and Born charges with their ground state (26 atoms, 36 k-points, further k-points of its own for the field's response, spin-polarised): 10 min on 32 vCPUs (Intel Xeon).", "PBEsol+U single point, 2 runs (26 atoms, 45 k-points, spin-polarised): 25 to 26 s each on 4 vCPUs (AMD EPYC).", "PBEsol+U single point, 2 runs (26 atoms, spin-polarised): 25 s (160 k-points) and 31 s (192 k-points) on 16 vCPUs (AMD EPYC).", "PBEsol+U search for the lowest filling of the orbitals (26 atoms, 12 k-points, spin-polarised, light settings): 3.0 min on 4 vCPUs (AMD EPYC).", "PBEsol+U relaxation (26 atoms, 60 k-points, spin-polarised, 8 steps): 32 s on 16 vCPUs (AMD EPYC).", "PBEsol+U single point with band energies, 3 runs (26 atoms, 160 k-points, spin-polarised): from 22 s (bands at 15 k-points) to 55 s (bands at 147 k-points) on 16 vCPUs (AMD EPYC), summing to 1.8 min.", "PBEsol+U DFPT Γ-point phonons, permittivity and Born charges with their ground state (26 atoms, 160 k-points, further k-points of its own for the field's response, spin-polarised): 13 min on 16 vCPUs (AMD EPYC).", "Together these used 42 vCPU-hours."]}}